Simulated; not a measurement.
{"what": "The least recoil energy that knocks SiHCl₂ off a surface, as in sputtering and in the ion step of plasma atomic layer etching", "surface": "Si(110), with one H on each top Si atom, then modified (added HCl: 2 in the cell, or 1.6 per nm²)", "kick": "It's given to the group SiHCl₂, led by its Si, along the outward normal. All its atoms get the same velocity, whereas a real collision usually hits one. Of a recoil of the Si alone, only 28% would be the motion of the group as a whole, so its threshold could be quite different.", "series": "Other records change the material, its ending, the modifier, its coverage, the kicked atoms or the angle.", "method": "Born–Oppenheimer molecular dynamics in plane-wave PAW DFT, with r²SCAN in VASP, a cutoff of 400 eV and no dipole correction. It has a shifted 2×2 mesh, Gaussian smearing of 0.08 eV, whose free energy it follows, and the PAW files Cl, H and Si.", "search": "The kicked atoms are given one common velocity, and the rest start still, at 0 K. Velocity Verlet moves them on VASP's forces, with no thermostat and a time step that keeps each move under about 0.1 Å. As bonds stretch, the electrons are solved again from spin-polarised starts, and a lower state is taken. A trial near the threshold then goes back to about where that state became the lower. The energy that it still gains is added to the outward motion of the kicked atoms and their ligands. A trial ends once the leading atom has turned back, or has come clear, with whatever it carries, by 2.5 Å more than the covalent radii's sum and at least 4 Å, or by 0.8 Å less once it's over the whole slab and pulled by under 0.2 eV/Å. One that does neither in 1.6 ps or 700 steps, or that nears the slab's next image, counts as not leaving. One that is clear counts as leaving if it has energy to spare. That is its kinetic energy along the normal, less the binding that remains and the numerical drift of the total energy, of which a hot molecule, or one with atoms that weren't kicked, is charged only its rise's share. The binding comes from the slab and the fragment calculated apart, each neutral and as it stands. Kicks are tried until one that takes it off and one that doesn't lie within 6%. That assumes that a stronger kick never does less, which can fail where the atom runs into others or can take them with it. Where that seemed likely, a weaker kick was tried too.", "limits": "This is one site and one direction, and counts only the first flight. What leaves is taken to be neutral, and the electrons stay in their lowest state that was found. Their total spin is free to change, which a real flight may be too quick for, and would then cost more. There are no vibrations, which would spread the threshold, and no spin–orbit coupling, which would lower it for a heavy open-shell atom. It isn't the ion energy at which sputtering begins, since an ion passes on only part of its energy, and that has to be turned outwards.", "check_against_measurements": "Three thresholds in r²SCAN were checked against electron-beam damage. A threshold's largest part is the energy to free an atom, which was checked by 24 elements' cohesive energies, without zero-point or spin–orbit terms. In r²SCAN those are a mean of 0.36 eV (6%) off, and the differences between elements 0.51 eV (25%), of which 94% have the right sign. The three thresholds meet the marks that were set beforehand, but those differences miss theirs, of 20%, so a comparison between elemental solids is rough. Si's own cohesive energy is 4.67 eV, 0.2% over its sublimation enthalpy at 298 K (CODATA, 1989). Its bonds to other elements weren't checked.", "slab": "Cl₂H₂₆Si₆₀, over 125 Å². The slab was cut from the bulk crystal, with 5 atomic layers and an H-capped back. The lowest layer and its H are held. The modified layer is the lowest, in r²SCAN+rVV10 in our DFT code, of those that learned potentials proposed after 4,700 trial structures. A plasma leaves a layer that is less ordered, and often thicker. Its lattice is r²SCAN+rVV10's, from our DFT code. Its free atoms were relaxed in r²SCAN in VASP, to a largest force of 0.03 eV/Å.", "threshold_in_r²SCAN": {"eV": 4.02, "between_eV": [3.992, 4.212], "found": "where the spare energy vanishes, by interpolation", "the_Si_leaves_just_above_it_as": "SiHCl₂", "ratio_to_the_frozen_removal_energy": 1.44}, "the_kicked_atoms": {"about": "In r²SCAN, before the kick. Bonds are judged by distance, up to 1.25 times the covalent radii's sum, but none is counted between a compound's cations, and only one for an H on a non-metal. Bader's charges scatter by about 0.1 e between like atoms, and divide a bond between the host's own atoms unreliably.", "kicked_mass_Da": 100.0, "depth_of_the_Si_under_the_highest_atom_Å": 1.09, "bonds_to_the_rest_Å": {"Si–Si": [2.36]}, "bonds_within_the_group_Å": {"Si–Cl": [2.06, 2.06], "Si–H": [1.48]}, "Bader_charges_e": {"the_kicked_Si": 1.86, "the_whole_group": -0.25, "mean_of_the_atoms_that_hold_it": {"Si": -0.01}}, "the_slab's_gap_on_these_k_points_eV": 2.14}, "frozen_removal_energy": {"about": "The energy to take the kicked atoms far away with every atom frozen, theirs and the slab's, as single points on the r²SCAN structure. The slab and the free atoms are each neutral, and each the lowest that a few starting spins led to. The other methods start from r²SCAN's electronic states, and only rVV10 has long-range dispersion. Nothing relaxes, so it's more than a desorption energy.", "eV": {"r²SCAN": 2.79, "r²SCAN+rVV10": 3.06, "PBEsol": 2.92, "RPBE": 2.25, "HSE06": 2.75}, "the_methods": "agree that it costs energy", "spread_eV": 0.8, "spread_%_of_r²SCAN's": 28.7, "moments_in_r²SCAN_μB": {"free SiHCl₂": 1, "the slab that is left": 1.0}}, "trials_in_r²SCAN": [{"kick_eV": 3.992, "outcome": "SiHCl₂ comes clear, but would fall back", "after_fs": 186, "steps_calculated": 87, "highest_rise_of_the_group's_centre_Å": 2.46, "kinetic_energy_along_the_normal_eV": 0.06, "binding_that_remains_eV": 0.1, "spare_eV": -0.02, "gained_by_changes_of_spin_state_eV": 0.03, "drift_of_the_total_energy_%_of_the_kick": -0.4}, {"kick_eV": 4.212, "outcome": "SiHCl₂ leaves", "after_fs": 172, "steps_calculated": 81, "highest_rise_of_the_group's_centre_Å": 2.6, "kinetic_energy_along_the_normal_eV": 0.18, "binding_that_remains_eV": 0.09, "spare_eV": 0.12, "gained_by_changes_of_spin_state_eV": 0.03, "drift_of_the_total_energy_%_of_the_kick": -0.5}], "the_slowest_flight_that_left": {"about": "In r²SCAN, after the kick of 4.212 eV. The rise, the kinetic energy and the pull are along the normal, for the centre of mass of the kicked atoms with any ligands that hung on them, less any that have broken away. Their moment is that within the PAW spheres, which hold only part of it.", "columns": ["fs", "rise_Å", "kinetic_energy_eV", "the_cell's_potential_energy_eV", "pull_back_eV_per_Å", "moment_μB"], "rows": [[18.39, 0.51, 3.62, 0.51, 1.82, 0.0], [40.39, 1.05, 2.56, 1.29, 2.01, 0.0], [64.59, 1.53, 1.61, 2.21, 1.91, 0.0], [97.59, 2.01, 0.73, 3.2, 1.67, 0.0], [156.99, 2.5, 0.21, 3.41, 0.31, 0.43]], "hardest_pull_eV_per_Å": 2.02, "at_a_rise_of_Å": 0.95, "as_SiHCl₂_comes_clear": {"angle_from_the_normal_deg": 15, "kinetic_energy_of_its_sideways_motion_eV": 0.01, "kinetic_energy_of_its_rotation_and_vibration_eV": 0.07, "kinetic_energy_of_the_slab_eV": 0.63, "largest_move_of_an_atom_of_the_slab_Å": 0.33}}, "tests_of_the_method": {"The frozen removal energy in r²SCAN on a Γ-centred 3×3 mesh": {"eV": 2.79, "difference_eV": 0.0, "difference_%": 0.0}}, "structure": {"about": "In Å, with atoms counted from 0.", "cell": [[11.531, 0.0, 0.0], [0.0, 10.872, 0.0], [0.0, 0.0, 26.1]], "symbols": ["Si", "Si", "Si", "Si", "Si", "Si", "Si", "Si", "Si", "Si", "Si", "Si", "H", "H", "H", "H", "H", "H", "H", "H", "H", "H", "H", "H", "Si", "Si", "Si", "Si", "Si", "Si", "Si", "Si", "Si", "Si", "Si", "Si", "Si", "Si", "Si", "Si", "Si", "Si", "Si", "Si", "Si", "Si", "Si", "Si", "Si", "Si", "Si", "Si", "Si", "Si", "Si", "Si", "Si", "Si", "Si", "Si", "Si", "Si", "Si", "Si", "Si", "Si", "Si", "Si", "Si", "Si", "Si", "H", "H", "H", "H", "H", "H", "H", "H", "H", "H", "H", "H", "Si", "Cl", "H", "Cl", "H"], "positions": [[9.609, 4.077, 3.214], [9.609, 9.513, 3.214], [1.922, 4.077, 3.214], [1.922, 9.513, 3.214], [5.766, 4.077, 3.214], [5.766, 9.513, 3.214], [7.687, 0.0, 3.214], [7.687, 5.436, 3.214], [0.0, 0.0, 3.214], [0.0, 5.436, 3.214], [3.844, 0.0, 3.214], [3.844, 5.436, 3.214], [9.609, 3.203, 2.0], [9.609, 8.639, 2.0], [1.922, 3.203, 2.0], [1.922, 8.639, 2.0], [5.766, 3.203, 2.0], [5.766, 8.639, 2.0], [7.687, 0.874, 2.0], [7.687, 6.31, 2.0], [0.0, 0.874, 2.0], [0.0, 6.31, 2.0], [3.844, 0.874, 2.0], [3.844, 6.31, 2.0], [0.0, 6.796, 5.136], [0.0, 1.357, 5.128], [3.844, 6.799, 5.123], [3.84, 1.357, 5.128], [7.687, 6.799, 5.123], [7.691, 1.357, 5.128], [9.612, 2.719, 5.128], [9.611, 8.155, 5.136], [1.919, 2.719, 5.128], [1.92, 8.155, 5.136], [5.766, 2.711, 5.122], [5.766, 8.154, 5.125], [1.918, 9.507, 7.066], [1.923, 4.091, 7.04], [5.766, 9.507, 7.046], [5.766, 4.071, 7.035], [9.613, 9.507, 7.066], [9.608, 4.091, 7.04], [0.0, 5.45, 7.07], [0.0, -0.002, 7.049], [3.85, 5.436, 7.035], [3.841, -0.009, 7.043], [7.681, 5.435, 7.035], [7.691, -0.009, 7.043], [3.834, 1.359, 8.95], [3.848, 6.781, 8.96], [7.697, 1.359, 8.95], [7.683, 6.78, 8.959], [0.0, 1.408, 8.926], [0.0, 6.8, 9.017], [1.929, 8.149, 8.994], [1.931, 2.738, 8.954], [5.766, 8.15, 8.967], [5.766, 2.698, 8.942], [9.602, 8.149, 8.994], [9.6, 2.738, 8.955], [5.766, 4.045, 10.851], [5.766, 9.547, 10.857], [9.595, 4.075, 10.886], [9.37, 9.323, 11.019], [1.937, 4.075, 10.885], [2.163, 9.323, 11.02], [3.869, 10.893, 10.871], [3.867, 5.408, 10.869], [7.664, 10.893, 10.871], [7.664, 5.409, 10.869], [0.0, 5.402, 10.92], [5.766, 3.177, 12.066], [0.001, 0.576, 10.161], [1.932, 3.176, 12.076], [0.914, 9.932, 11.516], [10.62, 9.932, 11.513], [3.932, 6.274, 12.077], [7.599, 6.275, 12.077], [2.589, 8.311, 12.029], [5.766, 8.694, 12.083], [7.645, 11.757, 12.088], [3.887, 11.757, 12.088], [9.599, 3.176, 12.077], [0.001, 6.52, 13.004], [-1.654, 5.96, 14.088], [8.946, 8.311, 12.029], [1.651, 5.95, 14.091], [0.006, 7.995, 12.968]], "held_atoms": [0, 1, 2, 3, 4, 5, 6, 7, 8, 9, 10, 11, 12, 13, 14, 15, 16, 17, 18, 19, 20, 21, 22, 23], "kicked_atoms": [83, 84, 86, 87], "direction_of_the_kick": [0, 0, 1], "moves_of_over_0.2_Å_by_the_end_of_the_trial_at_4.212_eV": {"Si 42": [0.0, 0.07, 0.19], "Si 53": [0.0, -0.1, 0.32], "Si 55": [0.01, 0.04, 0.2], "Si 59": [-0.01, 0.04, 0.2], "Si 62": [-0.1, -0.04, 0.28], "Si 64": [0.1, -0.04, 0.28], "Si 70": [0.0, -0.21, 0.24], "H 73": [0.21, -0.07, 0.25], "H 82": [-0.21, -0.07, 0.25], "Si 83": [0.0, -0.21, 2.71], "Cl 84": [-0.1, -0.23, 2.55], "Cl 86": [0.1, -0.23, 2.55], "H 87": [0.0, -0.2, 2.8]}}, "run_times": ["r²SCAN relaxation in VASP (88 atoms): 286 s on 32 vCPUs (Intel Xeon).", "single point in VASP (r²SCAN), 6 runs (84 to 88 atoms): 65 to 303 s each on 32 vCPUs (AMD EPYC, Intel Xeon).", "single points of a free atom or molecule in VASP, in several spin states (r²SCAN), 3 runs (4 atoms): 36 to 49 s each on 16 vCPUs (AMD EPYC).", "a leg of a r²SCAN trajectory in VASP, 2 runs (88 atoms): 2,911 to 3,160 s each on 32 vCPUs (AMD EPYC, Intel Xeon).", "single points in VASP (r²SCAN, r²SCAN+rVV10, PBEsol, RPBE), 2 runs (84 to 88 atoms): 126 to 280 s each on 32 vCPUs (AMD EPYC, Intel Xeon).", "single points of a free atom or molecule in VASP, in several spin states (r²SCAN, r²SCAN+rVV10, PBEsol, RPBE) (4 atoms): 92 s on 16 vCPUs (Intel Xeon).", "r²SCAN single point in VASP, with Bader's charges by critic2 (88 atoms): 90 s on 32 vCPUs (Intel Xeon).", "single points in VASP (r²SCAN, HSE06), 2 runs (84 to 88 atoms): 581 to 2,103 s each on 32 vCPUs (AMD EPYC, Intel Xeon).", "single points of a free atom or molecule in VASP, in several spin states (r²SCAN, HSE06) (4 atoms): 71 s on 16 vCPUs (Intel Xeon)."]}